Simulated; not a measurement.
{"formula": "Rb2AgLuI6", "space_group": "Fm-3m", "property": "band gap", "method": {"name": "HSE06, without phonons or spin–orbit coupling, but for the values that name the coupling", "program": "dft", "known_error": "In our tests on 80 compounds of Cu or Ag, HSE06 missed the measured gap by 0.35 eV on average, and was usually too narrow."}, "notes": ["The change that spin–orbit coupling makes to the gap is from HSE06 made self-consistent with it."], "structure": {"cell": {"a": 11.831}, "sites": [["Rb", "8c", 0.25, 0.25, 0.25], ["Ag", "4a", 0, 0, 0], ["Lu", "4b", 0.5, 0.5, 0.5], ["I", "24e", 0.2513, 0, 0]], "relaxed_in": "r²SCAN+rVV10", "starting_structure": "a calculated one from the Open Quantum Materials Database"}, "values": {"band_gap_eV": 3.25, "gap_type": "indirect", "valence_top_at": "L", "conduction_bottom_at": "Γ", "least_direct_gap_eV": 3.33, "least_direct_gap_at": "Γ", "band_gap_with_spin_orbit_eV": 2.96, "least_direct_gap_with_spin_orbit_eV": 3.09}, "ground_state": {"method": "r²SCAN+rVV10", "program": "dft", "energy_above_hull_meV_per_atom": 48, "band_gap_eV": 2.7, "band_gap_with_spin_orbit_eV": 2.46, "magnetic_order": "none"}, "run_times": {"this_property": ["HSE06 single point with band energies (10 atoms, 3×3×3 k-mesh, bands at 3 k-points): 41 s on 16 vCPUs (Intel Xeon).", "HSE06 single point (10 atoms, 2×2×2 k-mesh): 20 s on 16 vCPUs (Intel Xeon).", "HSE06+SOC single point (10 atoms, 2×2×2 k-mesh): 62 s on 16 vCPUs (Intel Xeon).", "Together these used 33 vCPU-minutes."]}}